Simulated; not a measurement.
{"formula": "TlMnO3", "space_group": "C2/c", "property": "relaxed structure and formation energy", "method": {"name": "r²SCAN+U (U = 1.7 eV on Mn)", "program": "our DFT code", "known_error": "On oxides and halides with a U in our tests, it missed measured formation enthalpies by 0.03 eV per atom and volumes by 1% on average. Its competing phases and elements may have used any of our builds. Put on one zero, their energies agreed within 0.13 meV per atom in nine of ten, but about one magnetic run in fifty ended in another state."}, "notes": ["A learned potential took the relaxation's first steps, and DFT finished it. No distortion of lower symmetry was looked for, except any that an order of spins or orbitals brings, so the crystal may be unstable against one.", "The values with spin–orbit coupling rest on a further run, with no atom moved and the spins started along c. All the others leave it out. In our tests on six compounds, our DFT code and VASP differed by 0.01 eV per atom on average in the coupling's effect on the formation energy.", "The hull is built from a list of measured and predicted phases of these elements, in the same method. Most of those were relaxed by a learned potential and then loosely by DFT, which in a few left the potential's cell as it was.", "The energies of the metals with a U, and of O₂, F₂ and Cl₂, each have a shift that is fitted to measured formation enthalpies.", "A label such as O1 counts that element's sites, in the structure's order.", "The formation energy is relative to hcp Tl, Mn's fitted energy and O₂'s fitted energy.", "Its gap is called direct or indirect in the zone of the magnetic cell, which is twice as large as the crystal's primitive cell and folds its bands.", "In our tests on oxides, the gap in r²SCAN with a U missed measured ones by 0.5 eV on average, and was about as often too wide as too narrow.", "r²SCAN+U can choose the wrong magnetic order, or give one to a crystal that really has none.", "With a U, an order of the d orbitals can distort a crystal far more than it really does."], "caution": "Some of these results are doubtful; see the notes after them.", "values": {"formation_energy_eV_per_atom": -1.41, "energy_above_hull_meV_per_atom": 58, "band_gap_eV": 0.32, "gap_is_direct": false, "least_direct_gap_eV": 0.57, "density_g_per_cm3": 8.72, "volume_Å3_per_atom": 11.7, "magnetic_order": "antiferromagnetic", "kind_of_order_is_decided_in_this_method": true, "net_moment_μB_per_formula_unit": 0.0, "formation_energy_with_spin_orbit_eV_per_atom": -1.392, "band_gap_with_spin_orbit_eV": 0.33, "dimensions_of_bonding": 3, "is_polar": false, "nearest_neighbours_Å": {"Mn–O": 1.93, "Tl–O": 2.14}, "neighbours": {"Tl": "7 O (3 at 2.14 to 2.21 and 4 at 2.59 to 2.80 Å) [2 more O at 3.06 Å]", "Mn": "6 O (4 at 1.93 and 2 at 2.24 Å) [MnO₆ octahedron, uneven bonds, angles 84 to 96°]", "O1": "2 Mn at 1.93 Å (146° apart) and 3 Tl (1 at 2.21 and 2 at 2.80 Å)", "O2": "2 Mn at 1.93 and 2.24 Å and 2 Tl at 2.14 and 2.59 Å"}, "shortest_distances_of_other_pairs_Å": {"Tl–Mn": 3.29, "Mn–Mn": 3.7, "Tl–Tl": 3.71}, "lowest_mixture_of_other_formulas": [{"formula": "TlMn6O12", "space_group": "C2/m", "share_of_atoms": 0.633, "formation_energy_eV_per_atom": -1.829, "structure_is_by_analogy": true}, {"formula": "Tl2O3", "space_group": "Ia-3", "share_of_atoms": 0.25, "formation_energy_eV_per_atom": -0.872, "structure_is_from": "the Materials Project"}, {"formula": "Tl4O3", "space_group": "P2_1/m", "share_of_atoms": 0.117, "formation_energy_eV_per_atom": -0.791, "structure_is_from": "the Materials Project"}], "energy_above_that_mixture_meV_per_atom": 58}, "structure": {"cell": {"a": 9.124, "b": 5.721, "c": 5.529, "beta": 125.82}, "sites": [["Tl", "4e", 0, 0.2331, 0.25], ["Mn", "4c", 0.25, 0.25, 0], ["O", "4e", 0, 0.8475, 0.25], ["O", "8f", 0.2078, 0.4142, 0.2586]], "relaxed_in": "r²SCAN+U (U = 1.7 eV on Mn)", "before_relaxation": {"source": "a calculated one from the Open Quantum Materials Database", "space_group": "R-3c", "cell": {"a": 5.455, "c": 13.455}, "sites": [["Tl", "6a", 0, 0, 0.25], ["Mn", "6b", 0, 0, 0], ["O", "18e", 0.399, 0, 0.25]]}}, "notes_on_the_results": {"notes": ["The crystal's relaxation began in space group R-3c with 10 atoms in the primitive cell, and didn't keep that symmetry.", "Through its 7 O, Tl shares edges with 4 Tl and 6 Mn, and corners with 2 Tl and 2 Mn. Through its 6 O, Mn shares edges with 6 Tl, and corners with 2 Tl and 6 Mn (Mn–O–Mn 145 to 146°).", "Another structure of this formula, one from the Materials Project in space group P6_3cm, lies 18 meV per atom below the crystal. That structure has a formation energy of −1.428 eV per atom and 12.4 Å³ per atom, and is listed with 30 atoms in its primitive cell. On its own mesh of k-points, that structure's gap is 0.5 eV in r²SCAN+U (a full calculation may find another magnetic order, and a gap that differs by about 1 eV).", "Against the structure on which the magnetic orders were first compared, the lowest one's relaxation strains the crystal by up to 5.2% and shifts atoms by up to 0.20 Å.", "Occupations of the d shells' natural orbitals, out of 1 for each spin, with U = 1.7 eV on Mn: Mn, majority 1.00, 0.99 × 2, 0.95, 0.49 and minority 0.25, 0.14, 0.09, 0.07, 0.06.", "The electrons with a U may settle in several states, and this is the lowest that a search found in this cell. The orbitals with a U have less symmetry than the starting structure, and the atoms were free to follow.", "Spin–orbit coupling changes the gap by at most a third, and on average narrows the direct gaps by under a third of the least one, so the bands are taken not to be inverted by it."]}, "run_times": {"relaxation_and_ground_state": ["The learned potential PET-OMat, first guess at the structure, which DFT may not use (10 atoms): 8 s on 4 vCPUs (AMD EPYC).", "Our DFT code, r²SCAN+U single point, 13 runs (spin-polarised): from 12 s (10 atoms, 108 k-points) to 43 s (20 atoms, 24 k-points, light settings) on 4 vCPUs (Intel Xeon), summing to 5.5 min.", "Our DFT code, r²SCAN+U single point, 11 runs (spin-polarised): from 8 s (10 atoms, 9×9×9 k-mesh) to 73 s (40 atoms, 80 k-points) on 16 vCPUs, summing to 4.3 min.", "Our DFT code, r²SCAN+U search for the lowest filling of the orbitals, 3 runs (spin-polarised, light settings): from 6 s (10 atoms, 3×3×3 k-mesh) to 21 s (20 atoms, 12 k-points) on 4 vCPUs (Intel Xeon), summing to 45 s.", "Our DFT code, r²SCAN+U relaxation, 6 runs (spin-polarised): from 11 s (10 atoms, 7×7×7 k-mesh, 5 steps) to 3.4 min (40 atoms, 100 k-points, 12 steps) on 16 vCPUs (Intel Xeon), summing to 7.0 min.", "Our DFT code, r²SCAN+U single point (10 atoms, 6×6×6 k-mesh, spin-polarised, light settings): 25 s on 4 vCPUs (Intel Xeon).", "Our DFT code, r²SCAN+U single point with band energies, 3 runs (20 atoms, spin-polarised): from 10 s (60 k-points, bands at 15 k-points) to 49 s (160 k-points, bands at 181 k-points) on 16 vCPUs (Intel Xeon), summing to 89 s.", "Our DFT code, r²SCAN+U+SOC single point with band energies, 2 runs (20 atoms, 60 k-points): 55 s (with a search for the band edges over many further k-points) and 95 s (bands at 15 k-points) on 16 vCPUs (Intel Xeon).", "Together these used 4.5 vCPU-hours."]}}